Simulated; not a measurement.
{"formula": "La3AgFe4O12", "space_group": "Pm", "property": "band gap", "method": {"name": "HSE06, without phonons or spin–orbit coupling", "program": "dft", "known_error": "In our tests HSE06 left no gap in two magnets that are measured to have one of about 1 eV or more."}, "notes": ["The calculation keeps the crystal's symmetry, so it could miss a gap that needs orbitals or charges to order, or atoms to pair.", "The remaining notes are on the crystal's structure and ground state.", "r²SCAN+U can choose the wrong magnetic order, or give one to a crystal that really has none."], "caution": "Some of these results are doubtful; see the notes after them.", "structure": {"cell": {"a": 5.466, "b": 7.767, "c": 5.517, "beta": 89.45}, "sites": [["Ag", "1a", 0.0078, 0, 0.0077], ["La", "1a", 0.4984, 0, 0.4958], ["La", "1b", 0.0266, 0.5, 0.9984], ["La", "1b", 0.5218, 0.5, 0.4993], ["Fe", "2c", 0.01, 0.2434, 0.5065], ["Fe", "2c", 0.5144, 0.2431, -0.0019], ["O", "1a", 0.0052, 0, 0.5709], ["O", "1a", 0.5341, 0, 0.9364], ["O", "1b", 0.0211, 0.5, 0.4398], ["O", "1b", 0.4945, 0.5, 0.0587], ["O", "2c", 0.2512, 0.2201, 0.2448], ["O", "2c", 0.2816, 0.283, 0.7327], ["O", "2c", 0.7344, 0.2339, 0.2806], ["O", "2c", 0.7739, 0.2988, 0.7627]], "relaxed_in": "r²SCAN+U (U = 2.5 eV on Fe)", "starting_structure": "a calculated one from the Alexandria database"}, "values": {"band_gap_eV": 0.0, "sizes_of_the_largest_moments_within_atomic_spheres_μB": {"Fe": 3.8, "O": 0.14}}, "ground_state": {"method": "r²SCAN+U", "program": "dft", "energy_above_hull_meV_per_atom": 58, "band_gap_eV": 0.0, "magnetic_order": "antiferromagnetic"}, "notes_on_the_results": {"notes": ["HSE06's run for the gap ends with other moments than the ground state's: the net moment per formula unit goes from 0.00 to 0.40 μB.", "The remaining notes are on the crystal's structure and ground state.", "The ground state's Fermi level lies about 0.3 eV below a gap of about 1.3 eV, with 4 holes between them for every 40 atoms.", "The crystal comes out as a metal with its U, which suits insulators: a U favours moments, and an order of charges or orbitals that would open a gap can be missed."]}, "run_times": {"this_property": ["HSE06 single point with band energies, 2 runs (40 atoms, 45 k-points, bands at 10 k-points, spin-polarised): 64 to 86 min each on 32 vCPUs (AMD EPYC).", "PBEsol+U single point, 2 runs (40 atoms, 6 k-points, spin-polarised): 24 to 39 s each on 4 vCPUs (AMD EPYC).", "PBEsol+U search for the lowest filling of the orbitals (40 atoms, 6 k-points, spin-polarised, light settings): 2.2 min on 4 vCPUs (AMD EPYC).", "Together these used 80 vCPU-hours."]}}